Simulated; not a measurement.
{"series": "Ir(C2H4)2(Cp)* + O* → Ir(cyclo[CCHCHCHCH])(C2H4)2* + OH* (Cp is cyclopentadienyl, C5H5), on the clean faces of conductors", "what_changes": "the face", "about": "These values are gathered from the members' own records, and the series may have further members that aren't given here. A pair of members is compared in the methods that have both. The methods disagree on it if two put it in opposite orders, each by more than any stated margin, and it's otherwise too close to tell if one is within that margin. Signs are counted likewise. A percentage is null where the mean size is within the margin. Agreement between methods doesn't show that they're right.", "quantities": [{"quantity": "the reaction's energy, in eV", "methods_and_checks": ["Plane-wave PAW DFT. rev-vdW-DF2 made the structures and vibrations, from starts that learned potentials proposed, and r²SCAN+rVV10, optB88-vdW and RPBE are single points on those structures. optB88-vdW is close kin to rev-vdW-DF2, so their agreement shows little, and RPBE has no dispersion, so it binds large fragments too weakly. A star marks what is adsorbed. Each fragment is alone in its cell on a clean face, where a film that grows is crowded and rough. Energies are electronic, with no zero-point energy unless they say so. Against 9 binding energies of H, O and small molecules on Ru, Rh and Ir, derived from measurements, the mean absolute error was 0.33 eV (29% of the mean size) in rev-vdW-DF2, 0.49 (43%) in r²SCAN+rVV10, 0.33 (29%) in optB88-vdW and 0.29 (25%) in RPBE. In rev-vdW-DF2, all of them were too strong. RPBE's error is mostly that of NH₃ and two alkanes, which it binds too weakly or not at all. In rev-vdW-DF2, 7 differences between them of over 0.2 eV (0.61 on average) were 25% off, and 100% had the right sign. So rev-vdW-DF2 missed our pass mark (0.2 eV and 25%, with differences under 50% off and 85% right in sign). Trends between faces are barely tested. No measured case had a halogen, a precursor or a large ligand, or was on Mo or a compound. In all 26 whole reactions that were checked against tabulated enthalpies (of metal halides, carbonyls and RuO₄), all four methods put the way from the gaseous precursor to the film too far uphill, by a mean 1.6 to 1.9 eV a molecule (47% to 57% of the mean size). Their spread doesn't show this error, and how it's shared among the steps is unknown."], "members": [{"member": "Ir(100)", "note": "Ir(C2H4)2(Cp)* is taken as it lands from the gas, with no full bond from its Ir to the slab. A form with one may be much lower, and may be the one in which it lands on another face. Ir(cyclo[CCHCHCHCH])(C2H4)2* has a ring that lies on the slab, and holds its Ir by only one carbon, so it's well on the way to splitting.", "rev-vdW-DF2": -3.51, "r²SCAN+rVV10": -3.83, "optB88-vdW": -3.36, "RPBE": -2.63}, {"member": "Ir(111)", "note": "Ir(C2H4)2(Cp)* is taken as it lands from the gas, with no full bond from its Ir to the slab. A form with one may be much lower, and may be the one in which it lands on another face. Ir(cyclo[CCHCHCHCH])(C2H4)2* has a ring that lies on the slab, and holds its Ir by only one carbon, so it's well on the way to splitting.", "rev-vdW-DF2": -2.45, "r²SCAN+rVV10": -2.71, "optB88-vdW": -2.27, "RPBE": -1.42}, {"member": "Ir(211)", "note": "Ir(C2H4)2(Cp)* has a ring that lies on the slab, and holds its Ir by only one carbon, so it's well on the way to splitting. Ir(cyclo[CCHCHCHCH])(C2H4)2* has a ring that lies on the slab, and holds its Ir by only one carbon, so it's well on the way to splitting.", "rev-vdW-DF2": -0.45, "r²SCAN+rVV10": -0.53, "optB88-vdW": -0.37, "RPBE": -0.4}], "agreement": {"margin": 0.05, "all methods but RPBE": {"on_each_member's_sign": {"agree": 3, "disagree": 0}, "on_each_pair's_order": {"agree": 3, "disagree": 0}}, "all methods": {"on_each_member's_sign": {"agree": 3, "disagree": 0}, "on_each_pair's_order": {"agree": 3, "disagree": 0}}, "r²SCAN+rVV10 against rev-vdW-DF2": {"on_each_member's_sign": {"agree": 3, "disagree": 0}, "on_each_pair's_order": {"agree": 3, "disagree": 0}, "mean_difference": -0.22, "mean_absolute_difference_as_percent_of_the_mean_size": 10.3, "mean_absolute_difference_in_changes_between_members_as_percent_of_their_mean_size": 7.8}, "optB88-vdW against rev-vdW-DF2": {"on_each_member's_sign": {"agree": 3, "disagree": 0}, "on_each_pair's_order": {"agree": 3, "disagree": 0}, "mean_difference": 0.137, "mean_absolute_difference_as_percent_of_the_mean_size": 6.4, "mean_absolute_difference_in_changes_between_members_as_percent_of_their_mean_size": 3.3}, "RPBE against rev-vdW-DF2": {"on_each_member's_sign": {"agree": 3, "disagree": 0}, "on_each_pair's_order": {"agree": 3, "disagree": 0}, "mean_difference": 0.653, "mean_absolute_difference_as_percent_of_the_mean_size": 30.6, "mean_absolute_difference_in_changes_between_members_as_percent_of_their_mean_size": 32.0}}}, {"quantity": "the barrier, as the rise from the reactants to the highest of them, the top and the products, in eV", "methods_and_checks": ["Plane-wave PAW DFT. rev-vdW-DF2 made the structures and vibrations, from starts that learned potentials proposed, and r²SCAN+rVV10, optB88-vdW and RPBE are single points on those structures. optB88-vdW is close kin to rev-vdW-DF2, so their agreement shows little, and RPBE has no dispersion, so it binds large fragments too weakly. A star marks what is adsorbed. Each fragment is alone in its cell on a clean face, where a film that grows is crowded and rough. Energies are electronic, with no zero-point energy unless they say so. Against 15 barriers of small molecules on Ru, Rh, Ir and NiAl, derived from measurements (three are those of functionals that match molecular beams, one of them RPBE), the mean absolute error was 0.41 eV (46% of the mean size) in rev-vdW-DF2, 0.50 (55%) in r²SCAN+rVV10, 0.35 (39%) in optB88-vdW and 0.16 (18%) in RPBE. On average rev-vdW-DF2 put the 7 from the gas 0.56 eV (77%) too low, the 5 splittings on the surface 0.29 eV (31%) too low and the 3 recombinations 0.28 eV (22%) too high. In rev-vdW-DF2, 29 differences between them of over 0.2 eV (0.87 on average) were 58% off, and 86% had the right sign. So rev-vdW-DF2 missed our pass mark (0.2 eV and 25%, with differences under 50% off and 85% right in sign). RPBE met it. Trends between faces are barely tested. No measured case had a halogen, a precursor or a large ligand, or was on Mo or a silicide. In all 26 whole reactions that were checked against tabulated enthalpies (of metal halides, carbonyls and RuO₄), all four methods put the way from the gaseous precursor to the film too far uphill, by a mean 1.6 to 1.9 eV a molecule (47% to 57% of the mean size). Their spread doesn't show this error, and how it's shared among the steps is unknown."], "members": [{"member": "Ir(100)", "note": "Ir(C2H4)2(Cp)* is taken as it lands from the gas, with no full bond from its Ir to the slab. A form with one may be much lower, and may be the one in which it lands on another face. Ir(cyclo[CCHCHCHCH])(C2H4)2* has a ring that lies on the slab, and holds its Ir by only one carbon, so it's well on the way to splitting. The minimum just before the top, with the reactants side by side, lies 0.13 eV below them apart, so the barrier from there is that much higher.", "rev-vdW-DF2": 0.2, "r²SCAN+rVV10": 0.2, "optB88-vdW": 0.23, "RPBE": 0.37}, {"member": "Ir(111)", "note": "Ir(C2H4)2(Cp)* is taken as it lands from the gas, with no full bond from its Ir to the slab. A form with one may be much lower, and may be the one in which it lands on another face. Ir(cyclo[CCHCHCHCH])(C2H4)2* has a ring that lies on the slab, and holds its Ir by only one carbon, so it's well on the way to splitting. ", "rev-vdW-DF2": 0.64, "r²SCAN+rVV10": 0.69, "optB88-vdW": 0.65, "RPBE": 0.6}, {"member": "Ir(211)", "note": "Ir(C2H4)2(Cp)* has a ring that lies on the slab, and holds its Ir by only one carbon, so it's well on the way to splitting. Ir(cyclo[CCHCHCHCH])(C2H4)2* has a ring that lies on the slab, and holds its Ir by only one carbon, so it's well on the way to splitting. ", "rev-vdW-DF2": 2.03, "r²SCAN+rVV10": 2.16, "optB88-vdW": 2.05, "RPBE": 2.04}], "agreement": {"margin": 0.05, "all methods but RPBE": {"on_each_member's_sign": {"agree": 3, "disagree": 0}, "on_each_pair's_order": {"agree": 3, "disagree": 0}}, "all methods": {"on_each_member's_sign": {"agree": 3, "disagree": 0}, "on_each_pair's_order": {"agree": 3, "disagree": 0}}, "r²SCAN+rVV10 against rev-vdW-DF2": {"on_each_member's_sign": {"agree": 3, "disagree": 0}, "on_each_pair's_order": {"agree": 3, "disagree": 0}, "mean_difference": 0.06, "mean_absolute_difference_as_percent_of_the_mean_size": 6.3, "mean_absolute_difference_in_changes_between_members_as_percent_of_their_mean_size": 7.1}, "optB88-vdW against rev-vdW-DF2": {"on_each_member's_sign": {"agree": 3, "disagree": 0}, "on_each_pair's_order": {"agree": 3, "disagree": 0}, "mean_difference": 0.02, "mean_absolute_difference_as_percent_of_the_mean_size": 2.1, "mean_absolute_difference_in_changes_between_members_as_percent_of_their_mean_size": 1.1}, "RPBE against rev-vdW-DF2": {"on_each_member's_sign": {"agree": 3, "disagree": 0}, "on_each_pair's_order": {"agree": 3, "disagree": 0}, "mean_difference": 0.0467, "mean_absolute_difference_as_percent_of_the_mean_size": 7.7, "mean_absolute_difference_in_changes_between_members_as_percent_of_their_mean_size": 11.5}}}]}